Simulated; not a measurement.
{"formula": "SrSi7P10", "space_group": "P1", "property": "point defect", "of": {"defect": "interstitial P"}, "method": {"name": "HSE06 supercell at one k-point, with the atoms held where r²SCAN left them after a search in PBEsol, and corrected for its size", "program": "VASP 6.6.1, with our DFT code for the band gap and the permittivities, and pydefect 0.10.1 for the correction", "known_error": "This sort of defect wasn't checked systematically, but donors' levels deeper than 0.1 eV were 0.3 eV from measured ones on average, and anion vacancies' 0.5 eV."}, "notes": ["Charges from +3 to −3 were calculated, in a supercell of 54 atoms whose images lie 9.5 Å apart. There, at one mean-value k-point, away from Γ, VASP relaxed 24 defect structures with PBEsol, and then, with r²SCAN, the best at each charge that the defect held. A relaxation stops, often at its first step in the second functional, once it is predicted to gain under 4 meV more in the first or 8 meV in the second, and that gain is counted. One that runs out of steps may have up to 50 meV left. The size correction (after Kumagai and Oba) uses a static permittivity of 14.8 to 19.0 by axis.", "The search stops at a charge of +3, though the defect has more electrons to lose. So a level may be missing where the Fermi level is low.", "Only its likeliest places were calculated, so a lower one may have been missed. Only the nearest neighbours are listed, so longer bonds may be left out.", "A shallow level's depth isn't the hybrid's own, since the model takes its mass and permittivity from the study in r²SCAN."], "caution": "Some of these results are doubtful; see the notes after them.", "values": {"host_band_gap_eV": 1.36, "stable_charges": [3, 1, 0], "further_charges_may_be_stable": true, "transition_levels": [{"charges": "+3/+1", "above_valence_band_eV": 0.7, "below_conduction_band_eV": 0.66}, {"charges": "+1/0", "above_valence_band_eV": 1.34, "below_conduction_band_eV": 0.02, "kind": "shallow donor"}]}, "structure": {"cell": {"a": 6.185, "b": 8.095, "c": 8.193, "alpha": 106.77, "beta": 99.14, "gamma": 105.19}, "sites": [["Sr", "1a", -0.0001, 0.0031, 0.0009], ["Si", "1a", 0.0431, 0.8233, 0.4481], ["Si", "1a", 0.2342, 0.5837, 0.0865], ["Si", "1a", 0.4197, 0.2963, 0.7406], ["Si", "1a", 0.4875, 0.6384, 0.5226], ["Si", "1a", 0.5702, 0.0096, 0.363], ["Si", "1a", 0.6662, 0.3803, 0.1713], ["Si", "1a", 0.9501, 0.4617, 0.6196], ["P", "1a", 0.1027, 0.3513, 0.8182], ["P", "1a", 0.2136, 0.7252, 0.6468], ["P", "1a", 0.28, 0.092, 0.4569], ["P", "1a", 0.3508, 0.4269, 0.2509], ["P", "1a", 0.443, 0.8462, 0.081], ["P", "1a", 0.5452, 0.1608, 0.9139], ["P", "1a", 0.6722, 0.5546, 0.7285], ["P", "1a", 0.7579, 0.9046, 0.5586], ["P", "1a", 0.8392, 0.2518, 0.3473], ["P", "1a", 0.9161, 0.6389, 0.1644]], "relaxed_in": "r²SCAN", "starting_structure": "a calculated one from the Open Quantum Materials Database"}, "ground_state": {"method": "r²SCAN", "program": "our DFT code", "energy_above_hull_meV_per_atom": 0, "magnetic_order": "none"}, "notes_on_the_results": {"notes": ["VASP then ran HSE06 on four of the defect's structures and on the perfect cell, with the atoms held. Those are the states that were stable in r²SCAN or might become so, and the hybrid hasn't tested any other charge. The valence-band top is the perfect cell's highest level, moved by r²SCAN's step from its k-point to the true top, and the gap of 1.4 eV is HSE06's by our DFT code.", "As the Fermi level rises through the gap, the defect's charge goes from +3 to +1, then 0. (+3/+1) lies 0.70 eV above the valence-band top and 0.66 eV below the conduction-band bottom. It takes more than one electron at once (negative U), and there the charge +2 lies 0.47 eV higher. (+1/0) is shallow: no deeper state of its electron was found, and a hydrogen-like model with a calculated band mass of 0.38 free-electron masses binds it by roughly 0.019 eV. No negative state was found to be stable in the gap.", "Counting from the valence-band top, the study from r²SCAN's energies, in the same gap, has (+3/+1) at 0.73 eV; (+1/0) shallow, about 0.019 eV from the conduction-band bottom by a hydrogen-like model.", "At a charge of +1, it has 2 P at 2.17 Å, and one Sr atom has moved 0.8 Å away from it. At a charge of +3, it has 3 P at 2.24 to 2.28 Å, and one Sr atom has moved 0.8 Å away from it.", "At a charge of 0, HSE06 leaves a force of 0.8 eV/Å, net of any in the perfect cell, on an atom of a localised state that misses being stable by 0.01 eV, so that state might gain up to some tenths of an eV by relaxing.", "The remaining notes are on the crystal's structure and ground state.", "At its size, the gap in r²SCAN is typically 20 to 40% too narrow, by our tests, and can be under half the real one."]}, "run_times": {"this_property": ["Our DFT code, r²SCAN single point (18 atoms, 36 k-points): 31 s on 4 vCPUs (AMD EPYC).", "Our DFT code, HSE06 single point with band energies (18 atoms, 45 k-points, bands at 5 k-points): 3.4 min on 32 vCPUs (AMD EPYC).", "Our DFT code, r²SCAN single point with band energies (18 atoms, 60 k-points, bands at 4 k-points): 13 s on 16 vCPUs (AMD EPYC).", "Our DFT code, r²SCAN DFPT Γ-point phonons, permittivity and Born charges with their ground state (18 atoms, 80 k-points, further k-points of its own for the field's response): 3.3 min on 16 vCPUs (AMD EPYC).", "pydefect, finite-size charge corrections, 31 runs: 2 to 3 s each on 4 vCPUs, summing to 75 s.", "Its runs, timed or not, include those on the perfect crystal, and the semilocal search for the defect's structures."]}}